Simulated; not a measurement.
{"capacitor": "A film of polar (Pca2₁) Hf₀.₅Zr₀.₅O₂ (111), 6 cation planes thick, at the polar bulk's lattice, between Pt(111) electrodes, with Y in place of all the outermost cations and 1/2 O removed for each outermost cation at the top face", "model": "It's a periodic stack at 0 K, which starts as one domain with abrupt, coherent interfaces, though the search may move their outermost anions. One slab of the electrode joins the film's top to the next image's bottom, which shorts the capacitor. The cell's area is 45.3 Å², each plane has 4 of the film's cations, and the electrodes are strained onto it. The alloy is one ordered arrangement, with the same composition in every layer, so its gap can differ from a random alloy's. Unless a change is named, the film starts stoichiometric, with each face ending in a whole plane of O, one for each outermost cation. Its polar axis is at about 55° to its normal. Polarisation is counted from the cubic fluorite's, with every O kept between its two planes of cations.", "method": "Plane-wave PAW DFT in VASP 6.6.1 at 520 eV, with 4 irreducible k-points, Gaussian smearing of 0.15 eV and no spin. For each face the learned potential PET-MAD proposed structures, from a basin-hopping search of the registry and the outermost atoms' places, at one orientation of the electrode. Where it found several low ones, they were ranked by three DFT steps each, in a film of 4 cation planes whose middle was held as in the bulk. The whole stack's atoms and its third cell vector were then relaxed in r²SCAN+rVV10, with PET-MAD proposing the steps. Every other method is a single point on that structure. A barrier is the distance from the Fermi level to the film's band edge, extrapolated to its outermost cations along the straight line of the electrostatic potential at its middle's atoms, whose slope is the field. In a polar (001) fluorite that line is fitted with a tail from each face, which falls to 31% a plane, so its field is the one that the middle would have without the faces' distortions. r²SCAN+rVV10's edges are those of a crystal that repeats the film's middle, on a Γ-centred mesh and without spin–orbit coupling. Each other method's edges are those, moved by its difference from r²SCAN+rVV10 in the bulk. r²SCAN+rVV10, PBEsol, LDA and RPBE, whose gaps are too small, are each self-consistent in the whole stack. The values with HSE06's edges keep r²SCAN+rVV10's potential and Fermi level in the stack. The polarisation is the Berry phase of the crystal that repeats the middle, and the displacement field adds the electrons' response to the film's field, by PBEsol's optical permittivity. A layer's offset is null where it lacks a fifth or more of the bulk's anions. A contact is a pair within 1.2 times the sum of its covalent radii, and isn't a bond where anions lie between two metals.", "known_errors": "These ideal interfaces miss our marks against measured ones, which are rough, oxidised and full of defects. Our 52 barriers with HSE06's edges are a mean of 0.6 eV (28%) off, counting three that we couldn't calculate as wholly wrong, and their changes between electrodes 0.47 eV (94%), with 71% of signs right. In GaN the Fermi level always came out too near the valence band, by up to 1.2 eV. In our own tests, HSE06 in the whole stack differed from its edges alone by a mean of 0.15 eV, and by up to 0.7 (25%). An electrode twice as thick moved two stacks' barriers by up to 0.07 eV (3%), and Quantum ESPRESSO matched VASP's PBEsol barriers to a mean of 0.01 eV (under 1%). The barriers' changes on switching also miss our mark. Eight are a mean of 0.7 eV (130%) from measured ones, which is worse than guessing no change. SrRuO₃'s screening length on BaTiO₃ is 2.1 and 3.4 times two measured ones. An electrode twice as thick moved two stacks' changes by 0.05 eV (14 and 10%). The four built-in voltages that we checked against measurements were a mean of 1.3 V (about 190%) off, and two had the wrong sign. These energies have no measured values to be checked against. Faces of nearly the same energy can have very different barriers, and the search can miss a lower one. Between HfO₂, Hf₀.₅Zr₀.₅O₂ and ZrO₂ on one electrode, beyond the usual shift between those films, 30% of the barriers differed by over 0.25 eV (14% of their mean), and the worst by 2.5 eV, which can reverse the change on switching. So such a difference may come from the face that was found, and not from the film or electrode.", "numerical_checks": {"polarised_upwards": "The relaxation took 5 DFT points, and left a largest force of 0.021 eV/Å. A single point with spin ended with no moment over 0.05 µB. A finer k-mesh moves PBEsol's barriers by up to 0.014 eV (0.3% of its gap), and the voltage across the film from 0.327 to 0.327 V (by 0%).", "polarised_downwards": "The relaxation took 7 DFT points, and left a largest force of 0.023 eV/Å. A single point with spin ended with no moment over 0.05 µB. A finer k-mesh moves PBEsol's barriers by up to 0.019 eV (0.5% of its gap), and the voltage across the film from 0.893 to 0.894 V (by 0%)."}, "doubts": ["Some of these results are doubtful; see the notes after them."], "the_film's_bulk": {"lattice": "stress-free", "atoms_in_its_cell": 12, "that_cell's_r²SCAN+rVV10_edges_A": [5.245, 5.035, 5.057], "angles_deg": [90.0, 90.0, 90.0], "gaps_eV": {"r²SCAN+rVV10": 4.59, "PBEsol": 4.03, "LDA": 3.97, "RPBE": 4.14, "TASK": 5.33, "HSE06": 5.75}, "the_polar_phase's_r²SCAN+rVV10_polarisation_across_the_film_uC_per_cm2": 31.9, "its_PBEsol_optical_permittivity": 5.31}, "the_electrodes": {"crystal": "fcc Pt", "face": "Pt(111)", "r²SCAN+rVV10_bulk_a_b_c_A": [3.935, 3.935, 3.935], "principal_strains_to_fit_the_film_percent": [-0.5, -3.1], "atomic_planes": 5, "atoms_in_its_first_plane": {"Pt": 7}}, "on_switching": {"about": "Each polarity has its own lowest interfaces, so these include any change in their bonding or registry, which a real electrode may not follow. The effective screening length is ε₀ times the barrier's change over the displacement field's, and is negative where that bonding outweighs the imperfect screening.", "the_bottom_electrode": {"electron_barrier_with_the_polarisation_pointing_away_less_towards_it_eV": {"r²SCAN+rVV10": -0.06, "PBEsol": -0.05, "LDA": -0.05, "RPBE": -0.05, "the_methods_agree_in_sign": "too close to tell", "PBEsol_on_a_finer_k-mesh": -0.05}, "r²SCAN+rVV10_effective_screening_length_A": -0.01}, "the_top_electrode": {"electron_barrier_with_the_polarisation_pointing_away_less_towards_it_eV": {"r²SCAN+rVV10": 0.67, "PBEsol": 0.62, "LDA": 0.63, "RPBE": 0.61, "the_methods_agree_in_sign": "yes", "PBEsol_on_a_finer_k-mesh": 0.62}, "r²SCAN+rVV10_effective_screening_length_A": 0.107}, "built-in_voltage_as_the_top's_electron_barrier_less_the_bottom's_interpolated_to_no_displacement_field_V": {"r²SCAN+rVV10": 0.75, "PBEsol": 0.7, "LDA": 0.69, "RPBE": 0.71, "the_methods_agree_in_sign": "yes"}, "mean_of_the_two_electron_barriers_upwards_less_downwards_eV": {"r²SCAN+rVV10": -0.36, "PBEsol": -0.33, "LDA": -0.34, "RPBE": -0.33, "the_methods_agree_in_sign": "yes"}, "energy_polarised_upwards_less_downwards_J_per_m2": {"r²SCAN+rVV10": -0.05, "PBEsol": 0.02, "LDA": 0.05, "RPBE": -0.15, "the_methods_agree_in_sign": "no", "PBEsol_on_a_finer_k-mesh": 0.04}, "r²SCAN+rVV10_voltage_on_the_top_electrode_that_would_make_both_equally_stable_to_first_order_V": 0.09}, "what_the_change_does": {"about": "These are against the same capacitor with no change. The changed face was searched afresh, so they include any change in its reconstruction or registry, which can outweigh a small change's own effect.", "without_the_change": "It stays polar, with 100% of the bulk's polarisation across its middle.", "polarised_upwards": {"outcome": "It stays polar, with 112% of the bulk's polarisation across its middle.", "shift_of_the_top's_electron_barrier_eV": {"r²SCAN+rVV10": 0.3, "PBEsol": 0.3, "LDA": 0.28, "RPBE": 0.31, "the_methods_agree_in_sign": "yes"}}, "polarised_downwards": {"outcome": "It stays polar, with 68% of the bulk's polarisation across its middle.", "shift_of_the_top's_electron_barrier_eV": {"r²SCAN+rVV10": 0.98, "PBEsol": 0.92, "LDA": 0.92, "RPBE": 0.94, "the_methods_agree_in_sign": "yes"}}}, "polarised_upwards": {"outcome": "It stays polar, with 112% of the bulk's polarisation across its middle.", "between_the_outermost_cation_planes_A": 14.8, "barriers_at_the_bottom_and_top_eV": {"HSE06's edges on r²SCAN+rVV10's line-up": {"for_electrons": [2.78, 3.13], "for_holes": [2.9, 2.56]}, "r²SCAN+rVV10": {"for_electrons": [2.36, 2.71], "for_holes": [2.17, 1.82]}, "PBEsol": {"for_electrons": [2.07, 2.4], "for_holes": [1.89, 1.56]}, "LDA": {"for_electrons": [2.02, 2.33], "for_holes": [1.89, 1.58]}, "RPBE": {"for_electrons": [2.13, 2.47], "for_holes": [1.94, 1.6]}, "PBEsol_on_a_finer_k-mesh": {"for_electrons": [2.09, 2.41], "for_holes": [1.87, 1.55]}}, "upward_field_in_the_film_MV_per_cm": {"r²SCAN+rVV10": 2.3, "PBEsol": 2.2, "LDA": 2.1, "RPBE": 2.3}, "r²SCAN+rVV10_in_the_middle": {"upward_polarisation_of_its_structure_at_no_field_uC_per_cm2": 35.8, "upward_displacement_field_uC_per_cm2": 36.9, "strain_across_the_film_percent": 0.2}, "r²SCAN+rVV10_cation_planes_from_the_bottom": {"height_A": [0.0, 2.95, 5.9, 8.85, 11.82, 14.8], "cations'_offset_above_their_layer's_anions_A": [0.14, 0.18, 0.18, 0.17, 0.19, null], "that_offset_in_the_bulk_A": [0.17, 0.17, 0.17, 0.17, 0.17, 0.17], "states_at_the_Fermi_level_per_eV_and_cation": [0.03, 0.002, 0.00011, 8e-05, 0.0018, 0.053], "cations'_mean_Bader_charge_e": [2.63, 2.67, 2.67, 2.67, 2.67, 2.14]}, "r²SCAN+rVV10_interfaces": {"bottom": {"outermost_cations_to_the_electrode's_first_plane_A": 3.03, "that_plane's_buckling_A": 0.15, "outermost_non-metals'_heights_beyond_those_cations_A": {"O": [0.5, 0.79, 0.91, 1.09]}, "contacts_from_the_film_to_the_electrode": [{"pair": "O–Pt", "per_nm2": 6.6, "shortest_and_mean_A": [2.01, 2.11]}, {"pair": "Hf–Pt", "per_nm2": 13.3, "shortest_and_mean_A": [3.07, 3.45]}, {"pair": "Zr–Pt", "per_nm2": 8.8, "shortest_and_mean_A": [3.15, 3.37]}], "Bader_charge_of_the_electrode's_nearer_half_e_per_nm2": 0.51, "outermost_non-metals'_mean_Bader_charges_e": {"O": -1.21}, "search": "Of 192 structures relaxed on PET-MAD, no other was distinct and low enough to try in DFT."}, "top": {"outermost_cations_to_the_electrode's_first_plane_A": 2.83, "that_plane's_buckling_A": 0.2, "outermost_non-metals'_heights_beyond_those_cations_A": {"O": [0.79, 0.87]}, "contacts_from_the_film_to_the_electrode": [{"pair": "O–Pt", "per_nm2": 4.4, "shortest_and_mean_A": [2.07, 2.08]}, {"pair": "Y–Pt", "per_nm2": 33.1, "shortest_and_mean_A": [2.92, 3.42]}], "the_film_is_reconstructed_here": "Its atoms under the outermost cations lie up to 0.5 Å from the bulk's sites.", "Bader_charge_of_the_electrode's_nearer_half_e_per_nm2": -2.33, "outermost_non-metals'_mean_Bader_charges_e": {"O": -1.24}, "search": "PET-MAD relaxed 192 structures, and DFT tried 4. In J/m² over the chosen one they had 0.04, 0.17, 0.00, 0.22 in r²SCAN+rVV10, roughly, and -0.18, -0.02, 0.00, 0.08 on PET-MAD."}}, "r²SCAN+rVV10_structure": {"formula": "O46Hf10Zr10Y4Pt35", "cell_A": [[-3.486, 6.227, 0.0], [-7.27, 0.0, 0.0], [-2.396, 0.471, 30.248]], "only_these_atoms_are_printed": "those from 0.7 Å inside the outermost cations' planes to 3.7 Å outside", "atoms_x_y_z_A": "Pt -10.11 6.04 -3.10; Pt -8.08 4.22 -3.10; Pt -6.03 2.45 -3.06; Pt -5.48 5.10 -3.04; Pt -4.02 0.66 -3.00; Pt -1.41 1.52 -2.99; Pt -3.43 3.34 -2.95; O -8.11 4.20 -1.09; O -1.30 1.29 -0.91; O -3.55 3.85 -0.79; O -5.84 0.86 -0.50; O -5.72 4.98 -0.25; Hf -3.76 5.87 -0.18; Zr -7.59 5.89 -0.01; Zr -5.39 2.86 0.02; Hf -1.89 2.92 0.17; O -3.64 1.68 0.53; O -5.24 5.02 14.10; Y -3.18 4.26 14.72; Y -1.54 0.97 14.79; Y -6.99 3.96 14.81; Y -5.22 1.04 14.87; O -8.89 2.99 15.59; O -7.02 0.04 15.67; Pt -5.76 5.95 17.56; Pt -6.27 3.30 17.57; Pt -4.26 1.54 17.58; Pt -1.62 2.48 17.63; Pt -6.92 0.59 17.65; Pt -8.30 5.11 17.68; Pt -3.74 4.15 17.76"}}, "polarised_downwards": {"outcome": "It stays polar, with 68% of the bulk's polarisation across its middle.", "between_the_outermost_cation_planes_A": 14.82, "barriers_at_the_bottom_and_top_eV": {"HSE06's edges on r²SCAN+rVV10's line-up": {"for_electrons": [2.84, 3.8], "for_holes": [2.88, 1.93]}, "r²SCAN+rVV10": {"for_electrons": [2.42, 3.38], "for_holes": [2.15, 1.19]}, "PBEsol": {"for_electrons": [2.12, 3.02], "for_holes": [1.88, 0.99]}, "LDA": {"for_electrons": [2.07, 2.96], "for_holes": [1.88, 0.99]}, "RPBE": {"for_electrons": [2.18, 3.09], "for_holes": [1.93, 1.03]}, "PBEsol_on_a_finer_k-mesh": {"for_electrons": [2.14, 3.04], "for_holes": [1.86, 0.97]}}, "upward_field_in_the_film_MV_per_cm": {"r²SCAN+rVV10": 6.5, "PBEsol": 6.0, "LDA": 6.0, "RPBE": 6.1}, "r²SCAN+rVV10_in_the_middle": {"upward_polarisation_of_its_structure_at_no_field_uC_per_cm2": -21.7, "upward_displacement_field_uC_per_cm2": -18.7, "strain_across_the_film_percent": 0.1}, "r²SCAN+rVV10_cation_planes_from_the_bottom": {"height_A": [0.0, 2.93, 5.89, 8.84, 11.8, 14.82], "cations'_offset_above_their_layer's_anions_A": [-0.19, -0.13, -0.13, -0.13, -0.12, null], "that_offset_in_the_bulk_A": [-0.17, -0.17, -0.17, -0.17, -0.17, -0.17], "states_at_the_Fermi_level_per_eV_and_cation": [0.031, 0.0021, 0.00011, 5.9e-05, 0.0012, 0.039], "nearest_phase_of_each_layer": ["polar downwards, but distorted", "polar downwards", "polar downwards", "polar downwards", "polar downwards", null], "cations'_mean_Bader_charge_e": [2.58, 2.67, 2.67, 2.67, 2.67, 2.16]}, "r²SCAN+rVV10_interfaces": {"bottom": {"outermost_cations_to_the_electrode's_first_plane_A": 2.78, "that_plane's_buckling_A": 0.32, "outermost_non-metals'_heights_beyond_those_cations_A": {"O": [-0.21, 0.63, 0.79, 0.85]}, "contacts_from_the_film_to_the_electrode": [{"pair": "O–Pt", "per_nm2": 6.6, "shortest_and_mean_A": [2.06, 2.12]}, {"pair": "Hf–Pt", "per_nm2": 13.3, "shortest_and_mean_A": [2.85, 3.28]}, {"pair": "Zr–Pt", "per_nm2": 13.3, "shortest_and_mean_A": [2.9, 3.29]}], "Bader_charge_of_the_electrode's_nearer_half_e_per_nm2": -1.38, "outermost_non-metals'_mean_Bader_charges_e": {"O": -1.22}, "search": "PET-MAD relaxed 192 structures, and DFT tried 3. In J/m² over the chosen one they had 0.00, 0.00, 0.25 in r²SCAN+rVV10, roughly, and -0.01, 0.00, 0.18 on PET-MAD."}, "top": {"outermost_cations_to_the_electrode's_first_plane_A": 2.93, "that_plane's_buckling_A": 0.39, "outermost_non-metals'_heights_beyond_those_cations_A": {"O": [0.97, 1.02]}, "contacts_from_the_film_to_the_electrode": [{"pair": "O–Pt", "per_nm2": 6.6, "shortest_and_mean_A": [2.01, 2.09]}, {"pair": "Y–Pt", "per_nm2": 35.3, "shortest_and_mean_A": [3.04, 3.52]}], "the_film_is_reconstructed_here": "Its atoms under the outermost cations lie up to 0.7 Å from the bulk's sites.", "Bader_charge_of_the_electrode's_nearer_half_e_per_nm2": -0.58, "outermost_non-metals'_mean_Bader_charges_e": {"O": -1.2}, "search": "PET-MAD relaxed 192 structures, and DFT tried 4. In J/m² over the chosen one they had 0.00, 0.02, 0.21, 0.25 in r²SCAN+rVV10, roughly, and 0.00, 0.12, 0.19, 0.27 on PET-MAD."}}, "r²SCAN+rVV10_structure": {"formula": "O46Y4Hf10Zr10Pt35", "cell_A": [[-3.486, 6.227, 0.0], [-7.27, 0.0, 0.0], [-2.728, 1.154, 30.034]], "only_these_atoms_are_printed": "those from 0.7 Å inside the outermost cations' planes to 3.7 Å outside", "atoms_x_y_z_A": "Pt -5.48 2.91 -2.89; Pt -8.13 2.02 -2.88; Pt -6.08 0.25 -2.86; Pt -7.57 4.72 -2.83; Pt -2.89 3.80 -2.74; Pt -4.93 5.64 -2.71; Pt -3.48 1.16 -2.57; O -5.71 2.73 -0.85; O -7.79 4.45 -0.79; O -4.24 5.97 -0.63; Zr -9.69 4.82 -0.07; Hf -5.88 4.73 -0.04; Zr -7.53 1.83 -0.03; Hf -4.03 1.83 0.14; O -2.13 2.58 0.21; O -5.74 0.62 0.55; O -7.34 4.04 14.18; Y -1.79 2.83 14.63; Y -7.00 5.99 14.84; Y -3.60 5.93 14.86; Y -5.63 2.82 14.95; O -5.38 0.53 15.51; O -7.56 1.80 15.79; O -5.31 4.93 15.83; Pt -2.52 3.58 17.55; Pt -5.69 0.03 17.59; Pt -4.58 5.32 17.76; Pt -3.10 0.95 17.76; Pt -7.76 1.81 17.79; Pt -7.20 4.47 17.84; Pt -5.11 2.70 17.94"}}, "notes_on_the_results": {"doubts": ["With the film polarised upwards, the bottom electrode's planes 1 and 2, counted from the film, slid over the next by up to 0.8 Å, out of its crystal's stacking.", "With the film polarised upwards, the top electrode's planes 1 and 2, counted from the film, slid over the next by up to 0.7 Å, out of its crystal's stacking.", "In the capacitor that it's compared with, the bottom electrode's planes 1 and 2, counted from the film, slid over the next by up to 0.7 Å, out of its crystal's stacking.", "In the capacitor that it's compared with, the top electrode's planes 1 and 2, counted from the film, slid over the next by up to 0.7 Å, out of its crystal's stacking."]}, "run_times": ["r²SCAN+rVV10 relaxation of the film's bulk crystal in VASP (12 atoms): 830 s on 32 vCPUs (AMD EPYC).", "r²SCAN+rVV10, PBEsol, LDA, RPBE, TASK band edges of the film's bulk crystal in VASP (12 atoms): 117 s on 32 vCPUs (AMD EPYC).", "HSE06 band edges of the film's bulk crystal in VASP (12 atoms): 3,415 s on 32 vCPUs (AMD EPYC).", "r²SCAN+rVV10 Berry phases and PBEsol optical permittivity of the film's bulk crystal in VASP (12 atoms): 938 s on 32 vCPUs (AMD EPYC).", "r²SCAN+rVV10 relaxation of an electrode's bulk crystal in VASP (4 atoms): 309 s on 16 vCPUs (AMD EPYC).", "search for an interface's structure with the learned potential PET-MAD, 4 runs (69 to 71 atoms): 346 to 452 s each on 32 vCPUs (AMD EPYC, Intel Xeon).", "first relaxation of a capacitor with the learned potential PET-MAD, 14 runs (81 to 107 atoms): 13 to 34 s each on 8 vCPUs (AMD EPYC, Intel Xeon).", "r²SCAN+rVV10 relaxation of a capacitor in VASP, with steps from PET-MAD, 15 runs (81 to 107 atoms): 1,013 to 4,377 s each on 32 vCPUs (AMD EPYC, Intel Xeon).", "r²SCAN+rVV10 single point of a capacitor in VASP, with Bader charges by critic2, 3 runs (105 to 107 atoms): 660 to 922 s each on 32 vCPUs (AMD EPYC).", "PBEsol, LDA, RPBE single points of a capacitor in VASP, 3 runs (105 to 107 atoms): 1,088 to 1,374 s each on 32 vCPUs (AMD EPYC, Intel Xeon).", "PBEsol single point of a capacitor in VASP, 3 runs (105 to 107 atoms): 792 to 1,049 s each on 32 vCPUs (AMD EPYC, Intel Xeon).", "r²SCAN+rVV10 single point of a capacitor with spin in VASP, 3 runs (105 to 107 atoms): 2,012 to 2,326 s each on 32 vCPUs (AMD EPYC, Intel Xeon).", "single points of a capacitor in VASP, with no result, 2 runs: 1,277 to 1,981 s each on 32 vCPUs (Intel Xeon).", "r²SCAN+rVV10 band edges and Berry phase of a crystal that repeats the film's middle in VASP, 3 runs (12 atoms): 81 to 116 s each on 32 vCPUs (AMD EPYC).", "TASK single point of a capacitor in VASP (107 atoms): 1,055 s on 32 vCPUs (AMD EPYC)."]}